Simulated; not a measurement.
{"formula": "RhTaO4", "space_group": "P2/c", "property": "spin–orbit splittings at the band edges", "method": {"name": "r²SCAN with spin–orbit coupling", "program": "dft", "known_error": "In our tests on 11 semiconductors with no atom heavier than tellurium, r²SCAN's split-off energies were typically 5% under the measured ones (in Carrier and Wei, arXiv:cond-mat/0403409), while its gaps are usually too narrow, and its spin splittings have had only one test against measurement (Sakano et al., arXiv:1205.3005)."}, "notes": ["The bands, and so the gap, were made self-consistent with spin–orbit coupling, with no atom moved.", "The crystal has an inversion, which with time reversal keeps every level twofold, so no band's spins are split.", "Coordinates of k are in the reciprocal axes of the conventional cell."], "caution": "The crystal's structure or ground state is in some doubt; see the notes after the results.", "structure": {"cell": {"a": 4.543, "b": 5.688, "c": 5.122, "beta": 90.3}, "sites": [["Rh", "2e", 0, 0.1445, 0.25], ["Ta", "2f", 0.5, 0.6653, 0.25], ["O", "4g", 0.2339, 0.1166, 0.9145], ["O", "4g", 0.2741, 0.3896, 0.4244]], "relaxed_in": "r²SCAN", "starting_structure": "a calculated one from the Open Quantum Materials Database"}, "values": {"r²SCAN_gap_without_the_coupling_eV": 0.98, "r²SCAN_gap_with_the_coupling_eV": 0.96, "valence_top_at": "zone-boundary point k = (0.5, 0.5, 0)", "conduction_bottom_at": "Γ", "valence_spin_splitting_meV": 0, "valence_spin_splitting_coefficient_α_eV_Å": 0, "conduction_spin_splitting_meV": 0, "conduction_spin_splitting_coefficient_α_eV_Å": 0}, "ground_state": {"method": "r²SCAN", "program": "dft", "energy_above_hull_meV_per_atom": 35, "magnetic_order": "none"}, "notes_on_the_results": {"notes": ["Without the coupling, neither edge is a threefold level that lies clear of the other bands, so no split-off energy is given.", "The remaining notes are on the crystal's structure and ground state.", "The crystal lies 35 meV per atom above another structure of this formula, one from our own calculations in space group P-42_1m.", "In our tests on compounds of Rh, Ir, Pd, Pt or Au with oxygen or a halogen, so narrow a gap in r²SCAN was typically 45 to 65% narrower than HSE06's, which may itself be too wide."]}, "run_times": {"this_property": ["r²SCAN+SOC single point with band energies (12 atoms, 108 k-points, with a search for the band edges over many further k-points): 13 s on 16 vCPUs (AMD EPYC)."]}}